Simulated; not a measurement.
{"formula": "Hf3Ni2Zn3", "space_group": "P-62m", "property": "relaxed structure and formation energy", "method": {"name": "r²SCAN", "program": "dft", "known_error": "On alloys and other crystals with few anions or none in our tests, it missed measured formation enthalpies by 0.05 eV per atom and volumes by 1.5% on average. Its competing phases and elements may have used any of our builds. Put on one zero, their energies agreed within 0.13 meV per atom in nine of ten, but about one magnetic run in fifty ended in another state."}, "notes": ["A learned potential took the relaxation's first steps, and DFT finished it. No distortion of lower symmetry was looked for, except any that an order of spins or orbitals brings, so the crystal may be unstable against one.", "The values with spin–orbit coupling rest on a further run, with no atom moved. All the others leave it out.", "The hull is built from a list of measured and predicted phases of these elements, in the same method. Most of those were relaxed by a learned potential and then loosely by DFT, which in a few left the potential's cell as it was.", "In our tests the cohesive energies of 22 transition metals missed by 0.4 eV per atom on average, and a compound carries its elements' errors in proportion.", "The states at the Fermi level are averaged over about 0.1 eV.", "The formation energy is relative to hcp Hf, ferromagnetic fcc Ni and hcp Zn.", "Our list of phases has no other structure of this formula, so none was compared."], "structure": {"cell": {"a": 6.697, "c": 3.341}, "sites": [["Hf", "3f", 0.4161, 0, 0], ["Ni", "2d", "1/3", "2/3", 0.5], ["Zn", "3g", 0.7695, 0, 0.5]], "relaxed_in": "r²SCAN", "before_relaxation": {"source": "a calculated one from the Alexandria database", "space_group": "P-62m", "cell": {"a": 6.753, "c": 3.367}, "sites": [["Hf", "3f", 0.4171, 0, 0], ["Ni", "2d", "1/3", "2/3", 0.5], ["Zn", "3g", 0.77, 0, 0.5]]}}, "values": {"formation_energy_eV_per_atom": -0.359, "energy_above_hull_meV_per_atom": 39, "cohesive_energy_eV_per_atom": 4.46, "band_gap_eV": 0.0, "states_at_fermi_level_per_eV_per_atom": 0.8, "unenhanced_sommerfeld_coefficient_mJ_per_K2_per_mol_of_atoms": 1.89, "density_g_per_cm3": 10.86, "volume_Å3_per_atom": 16.22, "magnetic_order": "none", "formation_energy_with_spin_orbit_eV_per_atom": -0.362, "band_gap_with_spin_orbit_eV": 0.0, "states_at_fermi_level_with_spin_orbit_per_eV_per_atom": 0.81, "dimensions_of_bonding": 3, "is_polar": false, "nearest_neighbours_Å": {"Hf–Ni": 2.62, "Ni–Zn": 2.64}, "neighbours": {"Hf": "4 Ni at 2.62 Å, 6 Zn (2 at 2.90 and 4 at 2.94 Å) and 6 Hf (2 at 3.34 and 4 at 3.49 Å)", "Ni": "6 Hf at 2.62 Å and 3 Zn at 2.64 Å", "Zn": "2 Ni at 2.64 Å, 2 Zn at 2.67 Å and 6 Hf (2 at 2.90 and 4 at 2.94 Å)"}, "shortest_distances_of_other_pairs_Å": {"Ni–Ni": 3.34}, "lowest_mixture_of_other_formulas": [{"formula": "HfZn2", "space_group": "Fd-3m", "share_of_atoms": 0.375, "formation_energy_eV_per_atom": -0.288, "structure_is_from": "the Materials Project"}, {"formula": "HfNiZn", "space_group": "P-62m", "share_of_atoms": 0.375, "formation_energy_eV_per_atom": -0.44, "structure_is_from": "Alexandria"}, {"formula": "HfNi", "space_group": "Cmcm", "share_of_atoms": 0.25, "formation_energy_eV_per_atom": -0.5, "structure_is_from": "the Materials Project"}], "energy_above_that_mixture_meV_per_atom": 39}, "notes_on_the_results": {"notes": ["No lower state came from starting with parallel or opposed spins."]}, "run_times": {"relaxation_and_ground_state": ["The learned potential PET-OMat, first guess at the structure, which DFT may not use (8 atoms): 11 s on 4 vCPUs (AMD EPYC).", "r²SCAN single point, 12 runs: from 11 s (8 atoms, 324 k-points, light settings) to 50 s (16 atoms, 162 k-points, spin-polarised, light settings) on 4 vCPUs (AMD EPYC), summing to 4.5 min.", "r²SCAN single point, 2 runs (16 atoms, spin-polarised, light settings): 25 s (198 k-points) and 33 s (216 k-points) on 16 vCPUs (AMD EPYC).", "r²SCAN relaxation (8 atoms, 396 k-points, 5 steps): 29 s on 4 vCPUs (AMD EPYC).", "r²SCAN relaxation (8 atoms, 960 k-points, 6 steps): 22 s on 16 vCPUs (AMD EPYC).", "r²SCAN single point with band energies (8 atoms, 432 k-points, bands at 162 k-points): 32 s on 4 vCPUs (AMD EPYC).", "r²SCAN single point with density of states (8 atoms, 225 k-points, 1,800-point k-mesh for the density of states): 22 s on 4 vCPUs (AMD EPYC).", "r²SCAN+SOC single point with density of states (8 atoms, 225 k-points, 1,800-point k-mesh for the density of states): 29 s on 16 vCPUs (AMD EPYC).", "Together these used 53 vCPU-minutes."]}}